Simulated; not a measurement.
{"formula": "Co2Pd8Pt", "space_group": "C2/m", "property": "magnetic ground state among collinear orders", "method": {"name": "r²SCAN", "program": "dft", "known_error": "On metals of V to Ni other than oxides and halides in our tests, it told rightly whether a magnet has a net moment or is an antiferromagnet in 82 of 96, made strong magnets' net moments 14% too large on average, and gave moments to 13 of 22 that have no magnetic order. Its competing phases and elements may have used any of our builds. Put on one zero, their energies agreed within 0.13 meV per atom in nine of ten, but about one magnetic run in fifty ended in another state."}, "notes": ["The moments are spins alone, and a site's is that within a sphere whose radius is about 0.4 of its atom's shortest bond.", "A label such as Pd1 counts that element's sites, in the structure's order.", "The values with spin–orbit coupling rest on a further run, with no atom moved and the spins started along c. All the others leave it out.", "Moments that are too large can reverse the polarisation's sign, as they do in iron.", "r²SCAN puts the magnetic metals Cr, Fe and Co too low in energy beside many of their compounds, so one that has been made can seem unstable, most of all where that element is among its competing phases.", "In our tests r²SCAN made most magnetic metals' net moments too large, a few by over half. A weak moment can be several times too large, and even a large one may not be real."], "caution": "Some of these results are doubtful; see the notes after them.", "structure": {"cell": {"a": 13.954, "b": 3.872, "c": 6.091, "beta": 105.15}, "sites": [["Co", "4i", 0.2731, 0, 0.3649], ["Pd", "4i", 0.098, 0, 0.4595], ["Pd", "4i", 0.1825, 0, 0.9151], ["Pd", "4i", 0.3567, 0, 0.8015], ["Pd", "4i", 0.4517, 0, 0.2726], ["Pt", "2a", 0, 0, 0]], "relaxed_in": "r²SCAN", "starting_structure": "a calculated one from the Alexandria database"}, "values": {"magnetic_order": "ferromagnetic", "kind_of_order_is_decided_in_this_method": false, "net_moment_μB_per_formula_unit": 7.09, "magnetisation_T": 0.52, "site_moments_μB": {"Co": 2.34, "Pd1": 0.31, "Pd2": 0.34, "Pd3": 0.31, "Pd4": 0.25, "Pt": 0.28}, "spin_polarisation_at_fermi_level_percent": -52, "with_spin_orbit": {"sizes_of_spin_moments_μB": {"Co": 2.33, "Pd": 0.29, "Pt": 0.26}, "net_spin_moment_μB_per_formula_unit": 6.98}, "without_it_on_the_same_k_points": {"sizes_of_spin_moments_μB": {"Co": 2.34, "Pd": 0.31, "Pt": 0.29}, "net_spin_moment_μB_per_formula_unit": 7.17}, "list_of_orders": [{"order": "parallel spins", "energy_meV_per_magnetic_atom": 0}, {"order": "spins opposed in none of the Co–Co pairs at 2.73 Å, none at 4.74 Å and 1/6 at 6.10 Å", "energy_meV_per_magnetic_atom": 10.1}, {"order": "spins opposed in none of the Co–Co pairs at 2.73 Å, none at 4.74 Å and 1/3 at 6.10 Å", "energy_meV_per_magnetic_atom": 19.6}, {"order": "spins opposed in none of the Co–Co pairs at 2.73 Å, all at 4.74 Å and 2/3 at 6.10 Å", "energy_meV_per_magnetic_atom": 44}, {"order": "spins opposed in all of the Co–Co pairs at 2.73 Å, all at 4.74 Å and 1/3 at 6.10 Å", "energy_meV_per_magnetic_atom": 93}]}, "ground_state": {"method": "r²SCAN", "program": "dft", "energy_above_hull_meV_per_atom": 26}, "notes_on_the_results": {"notes": ["By their coarse meshes of k-points, the list's energies can be several meV off.", "The polarisation is averaged over about 0.1 eV, and is negative since it favours the minority spin.", "The magnetic order is undecided, since the lowest states are too close to rank with confidence. One of them has opposed spins and no net moment, and the values are for another.", "This is the lowest state found from 15 collinear starts. The list's distances and energies, per Co, are from rougher runs with fewer k-points, on the structure relaxed from parallel spins. With the two compared states relaxed and with the full k-points, the best other state lies 2.9 meV per Co higher. The best other state turns over less often than the simplest orders do, as with two layers up and two down, or unevenly, as with one spin in four. Against parallel spins, the lowest of the simplest lies at +23 meV per Co with the full k-points. The list leaves out further states, from +47 up."]}}